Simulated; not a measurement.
{"material": "amorphous Ga₀.₇Zr₀.₃O₁.₆₅ on Ge", "family": "amorphous insulators on silicon, germanium and other cubic channels", "design": {"channel": "Ge", "host": "Ga", "guest": "Zr", "share": 0.3, "nitrogen": 0}, "what": "one periodic stack of amorphous Ga₀.₇Zr₀.₃O₁.₆₅ and Ge(001), with two interfaces", "formula": "Ga38Zr16Ge88O105", "method": "A stack is periodic, with two abrupt interfaces on Ge(001), and has no native oxide, interlayer, hydrogen or fixed charge. The insulator has just enough extra anions to take the electrons of the faces' cut bonds. The insulator was melted and quenched between the faces by the learned potential PET-MAD, with every mass set to 25 u, under restraints that keep the channel whole, its back bonds free of anions, the anions apart and the film unpolarised. Then r²SCAN relaxed it for up to about eight steps at one k-point, with the channel's inner planes held, and lined up the two sides by the potentials at their atoms. The insulator's edges are medians over 6 cells of the glass alone, which PET-MAD quenched and r²SCAN relaxed. They are from PBE0 with 1/ε∞ of exact exchange, in one snapshot of PET-MAD's zero-point and 300 K vibrations. The channel's edges are HSE06's at r²SCAN's lattice, with the valence edge raised as spin–orbit coupling raises r²SCAN's. The code is our DFT code, but for the channel's lattice and spin–orbit shift and the glass's ε∞, which are VASP's.", "check_against_measurements": {"summary": "This method failed its check, against internal photoemission from one group on 12 channels and photoemission from seven groups on silicon. Between channels, a change in the insulator's conduction edge over the channel's valence edge was 0.68 eV off (root mean square), where 0.5 was allowed and predicting no change gives 0.70. A change of insulator was 0.69 eV off for electrons, against 0.64, and 0.87 for holes, against 0.92. Without silica, both were about twice as far off as predicting no change. Against internal photoemission, the conduction edges of insulators other than silica lay 0.5 eV too low on silicon, on average, and 0.5 eV too high on germanium. Barriers for holes were 0.7 eV too high on average, and Al₂O₃'s and HfO₂'s on silicon 0.9 to 2.3 eV too high. Nine of the alloy channels weren't compared, SiGe among them. The channel's gap, which the barrier for electrons subtracts, is unchecked, as are the density, the permittivity and the bonds.", "properties": {}}, "caveats": ["The potential feels no long-range field, and it sets where the ions near the interface end up, and so the interface's dipole. Melting eight pairs again in r²SCAN moved their mean barriers by up to 0.7 eV, and the standard errors leave that out.", "A stack has a gap if r²SCAN gives it over 0.3 eV at its one k-point. The others are averaged in, and the mean is unsound if they are the majority.", "By our own rule, a cell is partly crystallised if its cations' strongest Bragg peak is over half a perfect crystal's. Glassy ones have 0.15 to 0.4 of it, and some lie between.", "The hybrid's gaps of these glasses can miss those of real films by about 2 eV either way. Silica's is 9.9 eV against a measured 8.9 (Afanas'ev and Stesmans, 2000)."], "this_stack": {"electron_barrier_ev": 1.076, "hole_barrier_ev": 3.608, "r2scan_gap_at_one_k_point_ev": 0.858}, "mean_of_all_stacks": {"electron_barrier_ev": 1.096, "hole_barrier_ev": 3.588, "percent_with_a_gap": 100.0}, "partly_crystallised": false, "strongest_bragg_peak_of_the_cations": 0.161, "mean_atom_of_the_channel_faces": {"bonds_to_insulator_anions": 2.062, "bonds_to_insulator_cations": 0.0, "bonds_along_the_face": 0.0, "share_with_under_four_bonds": 0.0}, "largest_force_left_ev_angstrom": 0.105, "quench_ps": 14.1, "structure_from_learned_potential": {"lattice_angstrom": [[11.361, 0.0, 0.0], [0.0, 11.361, 0.0], [0.0, 0.0, 33.375]], "sites_fractional": [["Ge", 0.0233, 0.0109, 0.4345], ["Ge", 0.2151, 0.2379, 0.4229], ["Ge", 0.017, 0.5155, 0.42], ["Ge", 0.2216, 0.7243, 0.4274], ["Ge", 0.5054, 0.0171, 0.4202], ["Ge", 0.7303, 0.2104, 0.4247], ["Ge", 0.5321, 0.5001, 0.4315], ["Ge", 0.7276, 0.7253, 0.4234], ["Ge", 0.1175, 0.3738, 0.3781], ["Ge", 0.3672, 0.1334, 0.382], ["Ge", 0.1226, 0.8727, 0.3859], ["Ge", 0.3763, 0.6129, 0.3896], ["Ge", 0.6315, 0.3663, 0.3843], ["Ge", 0.8781, 0.1065, 0.3857], ["Ge", 0.6177, 0.8685, 0.3826], ["Ge", 0.8727, 0.6255, 0.3814], ["Ge", 0.991, 0.2422, 0.3407], ["Ge", 0.2472, 0.998, 0.3418], ["Ge", 0.9983, 0.7533, 0.3411], ["Ge", 0.2534, 0.4987, 0.3414], ["Ge", 0.4988, 0.2529, 0.3408], ["Ge", 0.7483, 0.993, 0.3414], ["Ge", 0.4918, 0.7423, 0.3424], ["Ge", 0.7499, 0.4964, 0.3408], ["Ge", 0.125, 0.125, 0.2979], ["Ge", 0.375, 0.375, 0.2979], ["Ge", 0.125, 0.625, 0.2979], ["Ge", 0.375, 0.875, 0.2979], ["Ge", 0.625, 0.125, 0.2979], ["Ge", 0.875, 0.375, 0.2979], ["Ge", 0.625, 0.625, 0.2979], ["Ge", 0.875, 0.875, 0.2979], ["Ge", 0.0, 0.0, 0.2553], ["Ge", 0.25, 0.25, 0.2553], ["Ge", 0.0, 0.5, 0.2553], ["Ge", 0.25, 0.75, 0.2553], ["Ge", 0.5, 0.0, 0.2553], ["Ge", 0.75, 0.25, 0.2553], ["Ge", 0.5, 0.5, 0.2553], ["Ge", 0.75, 0.75, 0.2553], ["Ge", 0.125, 0.375, 0.2128], ["Ge", 0.375, 0.125, 0.2128], ["Ge", 0.125, 0.875, 0.2128], ["Ge", 0.375, 0.625, 0.2128], ["Ge", 0.625, 0.375, 0.2128], ["Ge", 0.875, 0.125, 0.2128], ["Ge", 0.625, 0.875, 0.2128], ["Ge", 0.875, 0.625, 0.2128], ["Ge", 0.0, 0.25, 0.1702], ["Ge", 0.25, 0.0, 0.1702], ["Ge", 0.0, 0.75, 0.1702], ["Ge", 0.25, 0.5, 0.1702], ["Ge", 0.5, 0.25, 0.1702], ["Ge", 0.75, 0.0, 0.1702], ["Ge", 0.5, 0.75, 0.1702], ["Ge", 0.75, 0.5, 0.1702], ["Ge", 0.125, 0.125, 0.1277], ["Ge", 0.375, 0.375, 0.1277], ["Ge", 0.125, 0.625, 0.1277], ["Ge", 0.375, 0.875, 0.1277], ["Ge", 0.625, 0.125, 0.1277], ["Ge", 0.875, 0.375, 0.1277], ["Ge", 0.625, 0.625, 0.1277], ["Ge", 0.875, 0.875, 0.1277], ["Ge", 0.0038, 0.999, 0.0837], ["Ge", 0.2502, 0.2521, 0.0818], ["Ge", 0.0111, 0.4938, 0.0819], ["Ge", 0.2547, 0.7428, 0.084], ["Ge", 0.5064, 0.0014, 0.084], ["Ge", 0.7554, 0.2443, 0.0853], ["Ge", 0.5015, 0.5024, 0.0848], ["Ge", 0.7549, 0.745, 0.0852], ["Ge", 0.1445, 0.3817, 0.032], ["Ge", 0.3883, 0.1332, 0.0412], ["Ge", 0.1354, 0.8745, 0.043], ["Ge", 0.375, 0.6155, 0.0384], ["Ge", 0.6386, 0.3805, 0.0467], ["Ge", 0.8761, 0.12, 0.0399], ["Ge", 0.6354, 0.8716, 0.0433], ["Ge", 0.8899, 0.632, 0.0424], ["Ge", 0.9852, 0.2541, 0.9944], ["Ge", 0.2822, 0.983, 0.0036], ["Ge", 0.9984, 0.7709, 0.9981], ["Ge", 0.3093, 0.4826, 0.9769], ["Ge", 0.5129, 0.2743, 0.0012], ["Ge", 0.7786, 0.9678, 0.9976], ["Ge", 0.4931, 0.7712, 0.0007], ["Ge", 0.7794, 0.4879, 0.0037], ["O", 0.4746, 0.5695, 0.5948], ["O", 0.1629, 0.1356, 0.7003], ["O", 0.178, 0.8656, 0.5571], ["O", 0.4897, 0.2641, 0.723], ["Ga", 0.0741, 0.847, 0.6016], ["Ga", 0.8251, 0.0372, 0.8083], ["Zr", 0.9187, 0.0303, 0.9062], ["O", 0.5354, 0.9025, 0.8063], ["Ga", 0.6378, 0.8303, 0.7693], ["O", 0.1985, 0.6765, 0.6801], ["O", 0.5565, 0.8137, 0.6065], ["Zr", 0.8132, 0.7494, 0.8464], ["O", 0.6399, 0.435, 0.8187], ["O", 0.4462, 0.6745, 0.8671], ["O", 0.4807, 0.7775, 0.7379], ["Ga", 0.8858, 0.6222, 0.6389], ["O", 0.3282, 0.135, 0.89], ["O", 0.0919, 0.5767, 0.7578], ["Zr", 0.1701, 0.4125, 0.8833], ["O", 0.8013, 0.7816, 0.5617], ["O", 0.9036, 0.8841, 0.9769], ["O", 0.124, 0.1277, 0.4448], ["Zr", 0.22, 0.2743, 0.5244], ["Ga", 0.6263, 0.6284, 0.929], ["O", 0.8702, 0.1171, 0.5471], ["Zr", 0.4893, 0.0042, 0.6247], ["O", 0.6146, 0.1135, 0.4422], ["Ga", 0.9352, 0.3454, 0.5848], ["O", 0.9714, 0.8089, 0.7149], ["O", 0.6229, 0.6762, 0.7916], ["Ga", 0.251, 0.0108, 0.5786], ["O", 0.8133, 0.7797, 0.6472], ["O", 0.7296, 0.0029, 0.9484], ["O", 0.9194, 0.1018, 0.7694], ["O", 0.1906, 0.6067, 0.889], ["O", 0.5813, 0.7667, 0.954], ["O", 0.1531, 0.1089, 0.5455], ["O", 0.8898, 0.5511, 0.686], ["O", 0.2214, 0.5282, 0.609], ["O", 0.9988, 0.4714, 0.9045], ["Zr", 0.499, 0.3297, 0.5276], ["O", 0.8008, 0.2494, 0.4687], ["Ga", 0.7734, 0.2173, 0.5207], ["O", 0.7003, 0.1354, 0.8256], ["Ga", 0.2426, 0.0574, 0.6632], ["O", 0.8247, 0.3636, 0.5418], ["O", 0.9541, 0.4317, 0.458], ["O", 0.6143, 0.1845, 0.5249], ["O", 0.3809, 0.6941, 0.5405], ["O", 0.7832, 0.8813, 0.8037], ["O", 0.3283, 0.1072, 0.6185], ["O", 0.1059, 0.2604, 0.8654], ["Ga", 0.5203, 0.705, 0.5674], ["O", 0.0716, 0.3272, 0.7666], ["O", 0.1213, 0.472, 0.8249], ["Ga", 0.379, 0.8911, 0.7238], ["O", 0.6413, 0.6525, 0.5324], ["O", 0.9708, 0.4823, 0.6099], ["O", 0.9583, 0.7172, 0.8724], ["Ga", 0.4061, 0.2366, 0.8605], ["O", 0.1538, 0.0829, 0.802], ["O", 0.5576, 0.4995, 0.9061], ["O", 0.9677, 0.9572, 0.5832], ["O", 0.1666, 0.954, 0.6278], ["O", 0.7281, 0.5336, 0.9566], ["O", 0.7005, 0.8774, 0.7226], ["Ga", 0.785, 0.6131, 0.5581], ["Ga", 0.9439, 0.4383, 0.5104], ["O", 0.5541, 0.2973, 0.8709], ["O", 0.617, 0.9139, 0.5205], ["Ga", 0.8344, 0.866, 0.6951], ["O", 0.3052, 0.9147, 0.8382], ["O", 0.7101, 0.1572, 0.7274], ["O", 0.3443, 0.3913, 0.8575], ["O", 0.3789, 0.9514, 0.6729], ["Ga", 0.3228, 0.5529, 0.566], ["Ga", 0.3222, 0.6805, 0.9072], ["O", 0.4308, 0.9829, 0.4648], ["O", 0.3965, 0.8861, 0.9881], ["O", 0.9287, 0.58, 0.5366], ["Ga", 0.0926, 0.2747, 0.7123], ["O", 0.7931, 0.7857, 0.4661], ["Zr", 0.2662, 0.519, 0.6675], ["Ga", 0.4733, 0.631, 0.7598], ["Ga", 0.2355, 0.7519, 0.5229], ["Zr", 0.4891, 0.497, 0.8484], ["O", 0.8193, 0.4442, 0.7526], ["O", 0.6287, 0.6181, 0.4434], ["O", 0.2363, 0.316, 0.4684], ["O", 0.0584, 0.3525, 0.5428], ["O", 0.4565, 0.154, 0.8154], ["O", 0.5184, 0.4234, 0.4777], ["Ga", 0.4422, 0.8391, 0.8553], ["O", 0.0693, 0.9637, 0.8988], ["O", 0.6888, 0.7239, 0.8893], ["O", 0.8903, 0.2324, 0.6183], ["Ga", 0.4725, 0.4225, 0.7157], ["Ga", 0.2563, 0.9699, 0.7901], ["O", 0.3111, 0.3105, 0.7725], ["O", 0.3711, 0.61, 0.9528], ["O", 0.2223, 0.4111, 0.9407], ["Ga", 0.6191, 0.2194, 0.6904], ["Zr", 0.8561, 0.0669, 0.6137], ["O", 0.4147, 0.9817, 0.5653], ["O", 0.5808, 0.5208, 0.7382], ["O", 0.7407, 0.5688, 0.6096], ["Ga", 0.831, 0.4081, 0.6983], ["O", 0.5813, 0.3574, 0.58], ["O", 0.3849, 0.1927, 0.5214], ["Zr", 0.5032, 0.0386, 0.5153], ["O", 0.3672, 0.0321, 0.7529], ["Ga", 0.6147, 0.3483, 0.9199], ["O", 0.8848, 0.3321, 0.8222], ["Ga", 0.7168, 0.7964, 0.5128], ["Zr", 0.2363, 0.4618, 0.777], ["Ga", 0.0722, 0.574, 0.5798], ["O", 0.5481, 0.9518, 0.8806], ["O", 0.0621, 0.6936, 0.9587], ["O", 0.4341, 0.3889, 0.9773], ["O", 0.2228, 0.0301, 0.9587], ["O", 0.808, 0.9122, 0.8835], ["Zr", 0.2448, 0.9887, 0.9006], ["O", 0.2334, 0.8481, 0.7503], ["Zr", 0.113, 0.7278, 0.7272], ["Ga", 0.8627, 0.132, 0.7183], ["O", 0.9883, 0.9699, 0.4838], ["Ga", 0.5675, 0.0426, 0.8322], ["O", 0.6951, 0.9959, 0.6092], ["O", 0.1748, 0.6066, 0.5386], ["O", 0.3358, 0.401, 0.545], ["Ga", 0.0058, 0.0335, 0.5333], ["O", 0.4446, 0.4489, 0.6616], ["O", 0.6849, 0.3672, 0.6723], ["O", 0.931, 0.2736, 0.7001], ["Ga", 0.7271, 0.3011, 0.8402], ["O", 0.6076, 0.2439, 0.9605], ["O", 0.9576, 0.2055, 0.9413], ["O", 0.7647, 0.3291, 0.8958], ["O", 0.2489, 0.7984, 0.472], ["Ga", 0.4058, 0.1857, 0.7631], ["O", 0.8745, 0.022, 0.6749], ["O", 0.0175, 0.7014, 0.611], ["O", 0.3486, 0.5326, 0.7277], ["Ga", 0.665, 0.8863, 0.9136], ["Ga", 0.7043, 0.5344, 0.7784], ["O", 0.9212, 0.0961, 0.8504], ["O", 0.1185, 0.6139, 0.4426], ["Zr", 0.0374, 0.2, 0.8143], ["O", 0.387, 0.5553, 0.8005], ["O", 0.5566, 0.1402, 0.6488], ["Ga", 0.7183, 0.8336, 0.6064], ["Zr", 0.5927, 0.4619, 0.6242], ["O", 0.8421, 0.6001, 0.81], ["O", 0.881, 0.3784, 0.9804], ["Ga", 0.0407, 0.6356, 0.9087], ["Ga", 0.9005, 0.3574, 0.923], ["O", 0.1735, 0.3993, 0.6919], ["Zr", 0.9591, 0.4725, 0.793], ["O", 0.3388, 0.8395, 0.9073]]}, "structure_after_r2scan": {"lattice_angstrom": [[11.361, 0.0, 0.0], [0.0, 11.361, 0.0], [0.0, 0.0, 33.375]], "sites_fractional": [["Ge", 0.0176, 0.0161, 0.4335], ["Ge", 0.2117, 0.2406, 0.4228], ["Ge", 0.0133, 0.5185, 0.4198], ["Ge", 0.2176, 0.7256, 0.4267], ["Ge", 0.5035, 0.0207, 0.4194], ["Ge", 0.7258, 0.2144, 0.424], ["Ge", 0.5264, 0.506, 0.4296], ["Ge", 0.7241, 0.7281, 0.4243], ["Ge", 0.1145, 0.3763, 0.3783], ["Ge", 0.3655, 0.1362, 0.382], ["Ge", 0.1194, 0.875, 0.3864], ["Ge", 0.3727, 0.6165, 0.3894], ["Ge", 0.6287, 0.3706, 0.3845], ["Ge", 0.8738, 0.1112, 0.3855], ["Ge", 0.6165, 0.8707, 0.3831], ["Ge", 0.8701, 0.6298, 0.382], ["Ge", 0.9908, 0.2425, 0.3401], ["Ge", 0.246, 0.9988, 0.3416], ["Ge", 0.9981, 0.7539, 0.3406], ["Ge", 0.2526, 0.4992, 0.3409], ["Ge", 0.4991, 0.2539, 0.3403], ["Ge", 0.7478, 0.9935, 0.3409], ["Ge", 0.4921, 0.7431, 0.3418], ["Ge", 0.7499, 0.4979, 0.3406], ["Ge", 0.125, 0.125, 0.2979], ["Ge", 0.375, 0.375, 0.2979], ["Ge", 0.125, 0.625, 0.2979], ["Ge", 0.375, 0.875, 0.2979], ["Ge", 0.625, 0.125, 0.2979], ["Ge", 0.875, 0.375, 0.2979], ["Ge", 0.625, 0.625, 0.2979], ["Ge", 0.875, 0.875, 0.2979], ["Ge", 0.0, 0.0, 0.2553], ["Ge", 0.25, 0.25, 0.2553], ["Ge", 0.0, 0.5, 0.2553], ["Ge", 0.25, 0.75, 0.2553], ["Ge", 0.5, 0.0, 0.2553], ["Ge", 0.75, 0.25, 0.2553], ["Ge", 0.5, 0.5, 0.2553], ["Ge", 0.75, 0.75, 0.2553], ["Ge", 0.125, 0.375, 0.2128], ["Ge", 0.375, 0.125, 0.2128], ["Ge", 0.125, 0.875, 0.2128], ["Ge", 0.375, 0.625, 0.2128], ["Ge", 0.625, 0.375, 0.2128], ["Ge", 0.875, 0.125, 0.2128], ["Ge", 0.625, 0.875, 0.2128], ["Ge", 0.875, 0.625, 0.2128], ["Ge", 0.0, 0.25, 0.1702], ["Ge", 0.25, 0.0, 0.1702], ["Ge", 0.0, 0.75, 0.1702], ["Ge", 0.25, 0.5, 0.1702], ["Ge", 0.5, 0.25, 0.1702], ["Ge", 0.75, 0.0, 0.1702], ["Ge", 0.5, 0.75, 0.1702], ["Ge", 0.75, 0.5, 0.1702], ["Ge", 0.125, 0.125, 0.1277], ["Ge", 0.375, 0.375, 0.1277], ["Ge", 0.125, 0.625, 0.1277], ["Ge", 0.375, 0.875, 0.1277], ["Ge", 0.625, 0.125, 0.1277], ["Ge", 0.875, 0.375, 0.1277], ["Ge", 0.625, 0.625, 0.1277], ["Ge", 0.875, 0.875, 0.1277], ["Ge", 0.001, 0.0005, 0.0842], ["Ge", 0.2471, 0.2545, 0.0822], ["Ge", 0.0085, 0.4943, 0.0822], ["Ge", 0.2531, 0.7441, 0.0844], ["Ge", 0.5034, 0.0033, 0.0848], ["Ge", 0.7527, 0.2465, 0.0857], ["Ge", 0.4988, 0.5048, 0.0855], ["Ge", 0.7524, 0.7468, 0.0862], ["Ge", 0.1389, 0.3823, 0.0314], ["Ge", 0.3835, 0.1336, 0.0417], ["Ge", 0.1303, 0.8742, 0.0435], ["Ge", 0.3708, 0.616, 0.0383], ["Ge", 0.6315, 0.3801, 0.047], ["Ge", 0.8705, 0.1207, 0.0402], ["Ge", 0.6303, 0.8725, 0.0446], ["Ge", 0.8841, 0.6319, 0.0432], ["Ge", 0.9746, 0.2587, 0.9954], ["Ge", 0.2759, 0.9842, 0.0049], ["Ge", 0.9903, 0.7718, 0.9997], ["Ge", 0.2937, 0.4824, 0.9787], ["Ge", 0.5028, 0.2772, 0.0018], ["Ge", 0.7703, 0.9696, 0.9997], ["Ge", 0.4857, 0.7743, 0.0029], ["Ge", 0.7691, 0.4914, 0.0048], ["O", 0.454, 0.584, 0.5989], ["O", 0.1471, 0.1476, 0.6974], ["O", 0.1621, 0.8724, 0.5561], ["O", 0.4752, 0.2705, 0.7238], ["Ga", 0.0578, 0.8548, 0.6003], ["Ga", 0.8097, 0.0418, 0.8089], ["Zr", 0.903, 0.0376, 0.9074], ["O", 0.5214, 0.9072, 0.8079], ["Ga", 0.6219, 0.8356, 0.7706], ["O", 0.1856, 0.6822, 0.6822], ["O", 0.5398, 0.8268, 0.6074], ["Zr", 0.7996, 0.7552, 0.8481], ["O", 0.6233, 0.44, 0.8197], ["O", 0.4308, 0.6785, 0.8677], ["O", 0.4653, 0.7843, 0.739], ["Ga", 0.8665, 0.631, 0.639], ["O", 0.3131, 0.139, 0.8906], ["O", 0.0697, 0.5874, 0.7591], ["Zr", 0.1571, 0.4176, 0.8836], ["O", 0.7862, 0.7911, 0.5628], ["O", 0.8937, 0.8847, 0.9795], ["O", 0.1225, 0.1285, 0.4441], ["Zr", 0.205, 0.284, 0.5245], ["Ga", 0.6134, 0.6299, 0.93], ["O", 0.8583, 0.1308, 0.5477], ["Zr", 0.4732, 0.0119, 0.6243], ["O", 0.6091, 0.1195, 0.442], ["Ga", 0.9147, 0.3537, 0.5841], ["O", 0.9544, 0.8171, 0.7156], ["O", 0.6065, 0.6815, 0.7925], ["Ga", 0.2369, 0.0173, 0.577], ["O", 0.794, 0.7874, 0.6482], ["O", 0.7196, 0.0034, 0.9504], ["O", 0.9029, 0.1073, 0.7697], ["O", 0.1762, 0.6102, 0.8887], ["O", 0.5707, 0.7684, 0.9555], ["O", 0.1389, 0.1187, 0.5456], ["O", 0.8706, 0.5593, 0.686], ["O", 0.2018, 0.5313, 0.6112], ["O", 0.9834, 0.4767, 0.9041], ["Zr", 0.4838, 0.3421, 0.5264], ["O", 0.7985, 0.2499, 0.4683], ["Ga", 0.7591, 0.226, 0.5195], ["O", 0.6851, 0.1387, 0.8261], ["Ga", 0.2274, 0.0626, 0.6621], ["O", 0.8075, 0.3737, 0.5407], ["O", 0.9472, 0.4382, 0.4583], ["O", 0.5998, 0.1988, 0.5243], ["O", 0.3619, 0.7017, 0.543], ["O", 0.7701, 0.8851, 0.8049], ["O", 0.3131, 0.1134, 0.6176], ["O", 0.0885, 0.266, 0.8662], ["Ga", 0.5012, 0.7155, 0.5692], ["O", 0.0548, 0.3308, 0.7675], ["O", 0.11, 0.4736, 0.8237], ["Ga", 0.3636, 0.8977, 0.7243], ["O", 0.6214, 0.6686, 0.5336], ["O", 0.951, 0.4897, 0.6105], ["O", 0.9465, 0.724, 0.8728], ["Ga", 0.393, 0.2409, 0.8618], ["O", 0.1385, 0.0882, 0.8023], ["O", 0.5451, 0.5025, 0.9061], ["O", 0.9536, 0.9679, 0.5828], ["O", 0.1533, 0.959, 0.627], ["O", 0.7152, 0.5343, 0.9576], ["O", 0.6863, 0.8867, 0.7246], ["Ga", 0.7662, 0.624, 0.5577], ["Ga", 0.9292, 0.4476, 0.5103], ["O", 0.5442, 0.2952, 0.8718], ["O", 0.6142, 0.9364, 0.5223], ["Ga", 0.8178, 0.875, 0.6956], ["O", 0.2913, 0.9205, 0.839], ["O", 0.6954, 0.1662, 0.7268], ["O", 0.3335, 0.3952, 0.8606], ["O", 0.3634, 0.9587, 0.6733], ["Ga", 0.304, 0.5605, 0.5683], ["Ga", 0.3074, 0.6824, 0.9086], ["O", 0.4281, 0.987, 0.4643], ["O", 0.389, 0.8872, 0.9888], ["O", 0.9108, 0.5885, 0.5373], ["Ga", 0.0756, 0.2818, 0.7134], ["O", 0.7839, 0.7861, 0.4687], ["Zr", 0.2523, 0.5267, 0.6691], ["Ga", 0.4567, 0.6368, 0.761], ["Ga", 0.2195, 0.7567, 0.5222], ["Zr", 0.472, 0.504, 0.8486], ["O", 0.806, 0.4526, 0.7535], ["O", 0.6243, 0.6208, 0.4435], ["O", 0.223, 0.3213, 0.4688], ["O", 0.0422, 0.3625, 0.5437], ["O", 0.4417, 0.1565, 0.8167], ["O", 0.504, 0.4323, 0.4764], ["Ga", 0.4265, 0.8435, 0.8571], ["O", 0.0538, 0.9711, 0.9007], ["O", 0.6762, 0.7267, 0.8906], ["O", 0.8646, 0.2447, 0.6188], ["Ga", 0.4612, 0.4292, 0.7163], ["Ga", 0.2429, 0.9762, 0.7912], ["O", 0.298, 0.3144, 0.7745], ["O", 0.3557, 0.6089, 0.9534], ["O", 0.2081, 0.4135, 0.9406], ["Ga", 0.6029, 0.2271, 0.69], ["Zr", 0.8424, 0.0776, 0.6138], ["O", 0.4007, 0.9898, 0.5641], ["O", 0.5673, 0.5274, 0.7392], ["O", 0.7224, 0.5797, 0.6096], ["Ga", 0.8139, 0.4165, 0.6993], ["O", 0.5644, 0.3751, 0.579], ["O", 0.3712, 0.203, 0.5215], ["Zr", 0.4906, 0.051, 0.5144], ["O", 0.3527, 0.0384, 0.7535], ["Ga", 0.601, 0.3522, 0.9207], ["O", 0.8674, 0.3363, 0.8231], ["Ga", 0.7027, 0.8111, 0.5136], ["Zr", 0.2153, 0.4622, 0.7723], ["Ga", 0.0516, 0.5813, 0.5804], ["O", 0.534, 0.9546, 0.8825], ["O", 0.0507, 0.6959, 0.9591], ["O", 0.4194, 0.3878, 0.9777], ["O", 0.2136, 0.0303, 0.9602], ["O", 0.7932, 0.9175, 0.885], ["Zr", 0.2299, 0.9931, 0.9021], ["O", 0.218, 0.8552, 0.751], ["Zr", 0.0952, 0.7359, 0.7286], ["Ga", 0.8477, 0.1391, 0.7186], ["O", 0.976, 0.9802, 0.4831], ["Ga", 0.5528, 0.0463, 0.8344], ["O", 0.6822, 0.0067, 0.6102], ["O", 0.1575, 0.6143, 0.5406], ["O", 0.3206, 0.4113, 0.5458], ["Ga", 0.9909, 0.0443, 0.5324], ["O", 0.4276, 0.4534, 0.6625], ["O", 0.6667, 0.377, 0.673], ["O", 0.9154, 0.2821, 0.7003], ["Ga", 0.7092, 0.305, 0.8415], ["O", 0.5959, 0.2462, 0.9607], ["O", 0.9449, 0.2099, 0.9426], ["O", 0.7517, 0.3339, 0.8968], ["O", 0.2429, 0.8003, 0.4718], ["Ga", 0.3939, 0.1913, 0.7644], ["O", 0.8603, 0.0296, 0.6752], ["O", 0.0005, 0.7101, 0.6117], ["O", 0.3385, 0.5428, 0.728], ["Ga", 0.6518, 0.8889, 0.9155], ["Ga", 0.6889, 0.5394, 0.7798], ["O", 0.9066, 0.0989, 0.8507], ["O", 0.1158, 0.6153, 0.4427], ["Zr", 0.0216, 0.2046, 0.8154], ["O", 0.3698, 0.5573, 0.8007], ["O", 0.5379, 0.149, 0.6488], ["Ga", 0.7028, 0.8449, 0.6068], ["Zr", 0.5761, 0.4726, 0.6246], ["O", 0.8243, 0.6036, 0.8124], ["O", 0.873, 0.3844, 0.9815], ["Ga", 0.027, 0.6397, 0.9091], ["Ga", 0.8871, 0.3625, 0.924], ["O", 0.166, 0.4136, 0.7027], ["Zr", 0.9433, 0.4791, 0.7958], ["O", 0.3218, 0.8418, 0.908]]}, "definitions": "The barrier for holes is the channel's valence edge less the insulator's, and that for electrons is the insulator's conduction edge less the channel's. By our own rule, the glass's valence edge passes over one filled level for every 20 anions, which in oxides usually puts it 0.2 to 0.7 eV under the highest, and with nitrogen can put it further. Its conduction edge passes over up to as many empty levels that are spread over fewer than ten atoms.", "run_times": ["r²SCAN and HSE06 on the channel's crystal in our DFT code (8 atoms): 44 s on 16 vCPUs (Intel Xeon).", "melt, quench and vibrations of the glass with PET-MAD, 6 runs (114 atoms): 2,698 to 2,878 s each on 4 vCPUs (AMD EPYC).", "r²SCAN relaxation of the glass in our DFT code, 6 runs (114 atoms): 90 to 799 s each on 16 vCPUs (AMD EPYC, Intel Xeon).", "levels of the glass in our DFT code, once with HSE06 and twice with dielectric-dependent PBE0, 6 runs (114 atoms): 331 to 737 s each on 16 vCPUs (AMD EPYC, Intel Xeon).", "melt and quench of the insulator on the channel with PET-MAD, 10 runs (247 atoms): 568 to 1,208 s each on 16 vCPUs (AMD EPYC, Intel Xeon).", "r²SCAN relaxation of the stack in our DFT code, 10 runs (247 atoms): 283 to 828 s each on 16 vCPUs (Intel Xeon)."]}